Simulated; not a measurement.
{"formula": "SrIrSiO6", "space_group": "P312", "property": "a calculation that gave no result", "of": {"calculation": "magnetocrystalline anisotropy", "settings": {"functional": "r2SCAN", "self-consistent": false}}, "method": {"name": "magnetocrystalline anisotropy, for the crystal as relaxed in r²SCAN", "program": "dft"}, "notes": ["The remaining notes are on the crystal's structure and ground state.", "The magnetic orders were compared without spin–orbit coupling, which is strong on Ir, and can change which is lowest.", "r²SCAN can choose the wrong magnetic order, or give one to a crystal that really has none."], "caution": "The crystal's structure or ground state is in some doubt; see the notes after the results.", "structure": {"cell": {"a": 4.951, "c": 5.405}, "sites": [["Sr", "1a", 0, 0, 0], ["Ir", "1d", "1/3", "2/3", 0.5], ["Si", "1f", "2/3", "1/3", 0.5], ["O", "6l", 0.386, 0.0212, 0.3124]], "relaxed_in": "r²SCAN", "starting_structure": "a calculated one from the Alexandria database"}, "ground_state": {"method": "r²SCAN", "program": "dft", "energy_above_hull_meV_per_atom": 76, "magnetic_order": "antiferromagnetic"}, "notes_on_the_results": {"notes": ["The anisotropy is not settled, since second variation couldn't be solved, and self-consistent runs alone aren't made for an order of so low a symmetry. The finest k-mesh has 64 points, with a smearing of 0.05 eV.", "The remaining notes are on the crystal's structure and ground state.", "Without a U, the gap in r²SCAN of a compound with moments on an open d shell can be several times too narrow."]}, "run_times": {"this_calculation": ["r²SCAN single point with force-theorem magnetic anisotropy, stopped by an error (18 atoms, 64 k-points, spin-polarised): 48 s on 16 vCPUs (AMD EPYC).", "r²SCAN single point (18 atoms, 64 k-points, spin-polarised): 43 s on 4 vCPUs (AMD EPYC).", "pymatgen, Ewald sums of magnetic dipoles: 1 s on 4 vCPUs (AMD EPYC).", "Together these used 16 vCPU-minutes."]}}